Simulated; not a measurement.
{"formula": "YCu4Si3", "space_group": "P4/mmm", "property": "relaxed structure and formation energy", "method": {"name": "r²SCAN", "program": "dft", "known_error": "On alloys and other crystals with few anions or none in our tests, it missed measured formation enthalpies by 0.05 eV per atom and volumes by 1.5% on average. Its competing phases and elements may have used any of our builds. Put on one zero, their energies agreed within 0.13 meV per atom in nine of ten, but about one magnetic run in fifty ended in another state."}, "notes": ["A learned potential took the relaxation's first steps, and DFT finished it. No distortion of lower symmetry was looked for, except any that an order of spins or orbitals brings, so the crystal may be unstable against one.", "The hull is built from a list of measured and predicted phases of these elements, in the same method. Most of those were relaxed by a learned potential and then loosely by DFT, which in a few left the potential's cell as it was.", "In our tests the cohesive energies of 22 transition metals missed by 0.4 eV per atom on average, and a compound carries its elements' errors in proportion.", "The states at the Fermi level are averaged over about 0.1 eV.", "A label such as Si1 counts that element's sites, in the structure's order.", "The formation energy is relative to hcp Y (ferromagnetic in r²SCAN, unlike the real metal; the moments lower that metal by about 40 meV per Y atom), fcc Cu and diamond Si.", "Our list of phases has no other structure of this formula, so none was compared."], "values": {"formation_energy_eV_per_atom": -0.382, "energy_above_hull_meV_per_atom": 38, "cohesive_energy_eV_per_atom": 4.59, "band_gap_eV": 0.0, "states_at_fermi_level_per_eV_per_atom": 0.29, "unenhanced_sommerfeld_coefficient_mJ_per_K2_per_mol_of_atoms": 0.69, "density_g_per_cm3": 5.96, "volume_Å3_per_atom": 14.87, "magnetic_order": "none", "dimensions_of_bonding": 3, "is_polar": false, "nearest_neighbours_Å": {"Si–Si": 2.32, "Cu–Si": 2.37, "Y–Si": 3.04}, "neighbours": {"Y": "8 Si at 3.04 Å and 8 Cu at 3.15 Å", "Cu": "4 Si (2 at 2.37 and 2 at 2.38 Å), 5 Cu (1 at 2.63 and 4 at 2.81 Å) and 2 Y at 3.15 Å", "Si1": "8 Cu at 2.38 Å [cube]", "Si2": "1 Si at 2.32 Å, 4 Cu at 2.37 Å and 4 Y at 3.04 Å"}, "shortest_distances_of_other_pairs_Å": {"Y–Y": 3.98}, "lowest_mixture_of_other_formulas": [{"formula": "YCu2Si2", "space_group": "I4/mmm", "share_of_atoms": 0.625, "formation_energy_eV_per_atom": -0.632, "structure_is_from": "the Materials Project"}, {"formula": "Cu4Si", "space_group": "P2_13", "share_of_atoms": 0.312, "formation_energy_eV_per_atom": -0.081, "structure_is_from": "our own calculations"}, {"formula": "Si", "share_of_atoms": 0.062}], "energy_above_that_mixture_meV_per_atom": 38}, "structure": {"cell": {"a": 3.977, "c": 7.522}, "sites": [["Y", "1a", 0, 0, 0], ["Cu", "4i", 0, 0.5, 0.3252], ["Si", "1b", 0, 0, 0.5], ["Si", "2h", 0.5, 0.5, 0.1542]], "relaxed_in": "r²SCAN", "before_relaxation": {"source": "a calculated one from the Alexandria database", "space_group": "P4/mmm", "cell": {"a": 4.02, "c": 7.527}, "sites": [["Y", "1a", 0, 0, 0], ["Cu", "4i", 0, 0.5, 0.3246], ["Si", "1b", 0, 0, 0.5], ["Si", "2h", 0.5, 0.5, 0.1546]]}}, "notes_on_the_results": {"notes": ["The relaxed crystal is itself among the listed phases, one from Alexandria.", "No lower state came from starting with parallel spins."]}, "run_times": {"relaxation_and_ground_state": ["The learned potential PET-MAD, first guess at the structure, which DFT may not use (8 atoms): 14 s on 4 vCPUs (AMD EPYC).", "r²SCAN single point, 3 runs (8 atoms): from 5 s (72 k-points, spin-polarised) to 9 s (294 k-points, spin-polarised, light settings) on 4 vCPUs, summing to 20 s.", "r²SCAN single point, 2 runs (8 atoms): 7 s (294 k-points, spin-polarised, light settings) and 10 s (810 k-points) on 16 vCPUs.", "r²SCAN relaxation (8 atoms, 300 k-points, 5 steps): 13 s on 4 vCPUs (Intel Xeon 6975P-C).", "r²SCAN single point with band energies (8 atoms, 384 k-points, bands at 175 k-points): 9 s on 4 vCPUs (Intel Xeon 6975P-C).", "Together these used 8.3 vCPU-minutes."]}}